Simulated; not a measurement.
{"material": "amorphous SiO₂/largely crystalline HfO₂ with an oxide layer of 75% Rb and 25% Y", "family": "dipole layers between amorphous silica and largely crystalline hafnia", "design": {"dopant": "Rb", "codopant": "Y", "share": 25}, "added_cations_1e14_per_cm2": {"Rb": 5.44, "Y": 1.81}, "method": "Learned potentials made this structure. NEP89 quenched the two films, and PET-MAD relaxed them, and then, with every mass set to 25 u, melted the middle of the stack at 5000 K, held it at 3200 K for 4.5 ps, cooled it to 1400 K in 9 ps and then to 100 K, and relaxed it. r²SCAN at 500 eV (PAW, Γ point, dipole correction) then relaxed it for up to 12 steps, towards 0.12 eV/Å. Atoms tagged 0 stayed where the potentials put them, and those tagged 2 moved as one body. The undoped stacks' and crystalline oxides' values were calculated beforehand in the DFT code, with the same PAW files. A threshold shift is the vacuum step of a blank, which is the same stack with a layer of HfO₂, less this stack's.", "check_against_measurements": "This method missed its check: for six elements, differences between mean shifts were 0.32 V off, where 0.25 was allowed and predicting no change gives 0.44. That supports a large change's direction, and not its size. The other quantities are unchecked. No measured shift was compared for Rb. Measured with Y alone, in other stacks: −0.14 V for 0.1 nm of its oxide, and −0.22 V for 0.7 nm (Zheng et al., IEEE Transactions on Electron Devices, 2022).", "limits": "There is no silicon channel, gate metal or fixed charge, and the layer was put at the interface by hand. The potentials have no explicit long-range electrostatics. PET-MAD's energies favour large dipoles more than r²SCAN's do, so it probably exaggerates differences between layers. The slab's free faces can set its gap. The melt's height is fixed by an assumed volume for each oxide, which the added thickness mostly repeats.", "note": "This is one small glass. Its step scatters from glass to glass by 0.6 to 1.2 V, depending on the layer, so only the mean of many is a prediction. A state's shares are as the DFT code divides it among the atoms, and another division would give other shares.", "zero_of_the_shifts": "The blank only adds HfO₂ to HfO₂, which should shift nothing, yet its vacuum step lies 0.26 ± 0.05 V from that of the stack with no layer, for an unknown cause. So the zero of these shifts is unsure by about that much, and those from the blank were mostly more negative than the measured ones.", "threshold_shift_of_all_cells_V": {"mean": -1.668, "standard_error": 0.107, "cells": 122, "mean_from_the_stack_with_no_layer": -1.406}, "r2SCAN": {"vacuum_step_hafnia_less_silica_eV": 0.702, "slab_gap_eV": 2.753, "highest_filled_state_shares": {"Si": 0.0, "O": 0.95, "Hf": 0.03, "Rb": 0.01, "Y": 0.02}, "lowest_empty_state_shares": {"Si": 0.36, "O": 0.6, "Hf": 0.0, "Rb": 0.03, "Y": 0.0}, "threshold_shift_V": -2.075, "largest_force_left_eV_per_angstrom": 0.089, "dopants": {"Rb": {"effective_coordination_number": 4.15, "oxygen_bond_angstrom": 2.817, "share_of_its_oxygens_on_Si": 0.47, "share_of_its_oxygens_on_Hf": 0.63}, "Y": {"effective_coordination_number": 5.92, "oxygen_bond_angstrom": 2.269, "share_of_its_oxygens_on_Si": 0.1, "share_of_its_oxygens_on_Hf": 0.9}}, "Si_O_Si_bridges": 46, "oxygens_on_one_Si": 4, "O_O_bonds": 0}, "structure_from_the_learned_potentials": {"cell_angstrom": [10.5, 10.5, 29.0], "elements": "Si Si Si O Si O Si O O O O Si Si Si Si O O Si O Si Si O O Si O Si O O Si O O Si O Si O Si Si O Si Si Si O O O O O O O O Si O O O O Si O O O O O O O O O O O O O O O O O O Hf Hf O O O O O O O O O Hf O O O O O O O O Hf O O O Hf O Hf O O Hf O Hf Hf Hf O O O Hf O O Hf Hf O O Hf O O Hf Hf O O O Hf Hf O O Hf Hf O Hf O O O O Hf Hf O O Hf O O O Rb Y O Rb Rb O Rb Rb Rb O O Y O", "tags": "10111100011101110101110110100110100001000111000001010100100100000101011121111211211122212221211122121122112222222211222211212111121121211212122111111111111111", "positions_angstrom": [[3.252, 6.369, 12.879], [4.583, 10.281, 6.069], [5.55, 6.178, 10.961], [2.588, 10.245, 14.375], [9.258, 9.3, 13.333], [8.345, 4.059, 10.022], [7.96, 3.932, 8.455], [3.571, 0.845, 5.311], [2.392, 4.998, 7.573], [2.164, 5.495, 12.078], [5.846, 6.967, 9.581], [8.513, 6.713, 11.824], [2.43, 1.911, 5.828], [1.985, 9.228, 13.309], [4.02, 4.057, 9.789], [2.808, 0.502, 9.64], [4.439, 0.126, 7.672], [1.811, 3.908, 11.802], [9.932, 1.533, 7.327], [9.423, 3.944, 11.223], [9.456, 1.016, 11.214], [4.388, 6.923, 11.789], [4.771, 2.489, 8.85], [1.588, 10.279, 10.45], [5.326, 4.573, 10.669], [3.667, 1.329, 8.474], [3.368, 5.614, 9.481], [2.744, 3.464, 5.4], [8.448, 7.494, 6.626], [6.11, 5.346, 16.003], [0.359, 9.241, 13.355], [3.612, 7.319, 6.356], [2.962, 3.31, 10.741], [7.721, 10.218, 5.888], [0.664, 5.128, 5.707], [2.115, 6.365, 8.405], [6.062, 6.389, 8.095], [9.084, 2.468, 11.908], [2.249, 4.91, 5.948], [8.604, 1.15, 8.181], [9.87, 1.815, 5.724], [0.462, 3.961, 10.823], [0.595, 9.185, 9.658], [9.171, 7.39, 10.498], [9.361, 3.34, 5.386], [0.924, 1.578, 5.259], [7.606, 2.42, 7.996], [9.434, 7.773, 7.904], [8.337, 8.736, 5.586], [10.226, 7.82, 9.32], [4.711, 6.505, 7.234], [1.648, 3.103, 13.126], [7.852, 10.403, 7.5], [8.827, 10.327, 12.113], [9.651, 4.77, 6.13], [9.295, 4.494, 7.702], [0.82, 6.618, 9.278], [6.132, 10.405, 5.542], [3.072, 6.178, 5.3], [9.126, 5.23, 12.208], [4.128, 8.732, 5.77], [7.008, 7.414, 7.32], [8.808, 6.131, 5.796], [6.715, 4.896, 8.084], [2.352, 7.602, 7.366], [8.668, 9.893, 14.687], [8.712, 0.802, 5.144], [2.333, 9.592, 11.722], [2.51, 1.845, 7.455], [8.8, 0.891, 9.748], [6.925, 6.403, 11.805], [0.553, 0.889, 11.041], [8.758, 1.578, 23.782], [3.322, 6.55, 19.69], [8.444, 10.304, 19.659], [2.286, 4.811, 19.504], [1.15, 8.757, 16.359], [8.728, 3.328, 21.828], [10.066, 3.0, 18.049], [1.754, 1.395, 16.695], [1.073, 8.564, 23.856], [4.32, 8.607, 20.07], [7.428, 1.547, 19.706], [2.218, 1.782, 19.68], [4.882, 5.066, 22.312], [8.762, 8.57, 23.792], [8.725, 10.317, 21.836], [4.134, 8.709, 16.562], [6.002, 3.319, 22.016], [3.512, 1.57, 23.794], [8.731, 6.828, 21.827], [4.779, 1.582, 20.194], [0.758, 6.822, 22.027], [3.547, 3.347, 19.732], [6.323, 1.435, 16.054], [9.465, 5.058, 20.131], [3.514, 8.561, 23.782], [7.472, 6.819, 23.409], [4.375, 0.347, 17.971], [10.138, 5.074, 22.314], [7.042, 10.279, 17.922], [9.588, 7.1, 17.966], [7.466, 3.324, 23.408], [3.479, 6.799, 21.834], [8.632, 6.922, 19.708], [3.467, 0.031, 19.718], [10.138, 8.569, 22.325], [3.472, 10.323, 21.838], [3.473, 3.31, 21.829], [3.512, 5.057, 23.788], [10.139, 1.571, 22.321], [1.071, 1.572, 23.851], [1.069, 5.072, 23.846], [7.47, 10.321, 23.416], [6.891, 9.977, 15.676], [6.988, 6.332, 18.787], [0.75, 3.321, 22.03], [2.223, 10.317, 23.426], [6.323, 8.567, 23.84], [0.751, 10.319, 22.042], [8.77, 3.196, 19.57], [2.667, 10.0, 16.473], [6.317, 5.07, 23.838], [1.916, 10.012, 18.557], [8.759, 5.078, 23.779], [5.832, 4.98, 17.886], [6.058, 1.623, 18.097], [4.406, 6.487, 17.993], [7.389, 8.618, 19.935], [2.222, 6.813, 23.419], [0.413, 8.558, 18.211], [1.749, 7.365, 18.973], [4.881, 1.571, 22.318], [9.942, 8.626, 20.172], [6.319, 1.576, 23.841], [9.936, 1.517, 20.208], [4.805, 4.977, 20.198], [4.89, 8.565, 22.316], [0.691, 1.394, 18.402], [5.997, 10.32, 22.032], [7.23, 3.51, 18.233], [2.222, 3.317, 23.417], [6.004, 6.816, 22.018], [4.582, 3.266, 17.964], [2.579, 7.728, 13.496], [3.546, 2.933, 15.175], [5.077, 7.302, 15.308], [6.82, 8.114, 16.413], [5.246, 9.757, 11.671], [0.039, 1.619, 14.671], [9.81, 10.382, 18.121], [1.029, 5.179, 17.264], [8.712, 6.443, 15.624], [6.73, 3.558, 14.088], [5.789, 9.226, 14.264], [4.034, 5.661, 14.062], [5.847, 8.366, 18.371], [8.735, 7.774, 13.03]]}, "structure_after_r2SCAN": {"cell_angstrom": [10.5, 10.5, 29.0], "elements": "Si Si Si O Si O Si O O O O Si Si Si Si O O Si O Si Si O O Si O Si O O Si O O Si O Si O Si Si O Si Si Si O O O O O O O O Si O O O O Si O O O O O O O O O O O O O O O O O O Hf Hf O O O O O O O O O Hf O O O O O O O O Hf O O O Hf O Hf O O Hf O Hf Hf Hf O O O Hf O O Hf Hf O O Hf O O Hf Hf O O O Hf Hf O O Hf Hf O Hf O O O O Hf Hf O O Hf O O O Rb Y O Rb Rb O Rb Rb Rb O O Y O", "tags": "10111100011101110101110110100110100001000111000001010100100100000101011121111211211122212221211122121122112222222211222211212111121121211212122111111111111111", "positions_angstrom": [[3.208, 6.263, 12.884], [4.583, 10.281, 6.069], [5.603, 6.125, 10.989], [2.965, 10.061, 14.196], [9.352, 9.276, 13.318], [8.361, 4.032, 10.012], [7.96, 3.932, 8.455], [3.571, 0.845, 5.311], [2.392, 4.998, 7.573], [2.192, 5.35, 12.032], [5.83, 6.932, 9.591], [8.591, 6.671, 11.821], [2.43, 1.911, 5.828], [2.063, 9.154, 13.242], [4.036, 4.036, 9.79], [2.811, 0.47, 9.593], [4.439, 0.126, 7.672], [1.821, 3.784, 11.76], [9.932, 1.533, 7.327], [9.453, 3.888, 11.202], [9.499, 0.97, 11.192], [4.422, 6.778, 11.853], [4.771, 2.489, 8.85], [1.604, 10.248, 10.415], [5.355, 4.536, 10.64], [3.667, 1.329, 8.474], [3.366, 5.586, 9.471], [2.744, 3.464, 5.4], [8.448, 7.494, 6.626], [6.42, 4.881, 15.806], [0.46, 9.403, 13.414], [3.612, 7.319, 6.356], [2.984, 3.228, 10.692], [7.721, 10.218, 5.888], [0.664, 5.128, 5.707], [2.115, 6.365, 8.405], [6.062, 6.389, 8.095], [9.111, 2.414, 11.89], [2.249, 4.91, 5.948], [8.604, 1.15, 8.181], [9.87, 1.815, 5.724], [0.482, 3.863, 10.762], [0.593, 9.174, 9.611], [9.165, 7.346, 10.453], [9.361, 3.34, 5.386], [0.924, 1.578, 5.259], [7.606, 2.42, 7.996], [9.434, 7.773, 7.904], [8.337, 8.736, 5.586], [10.227, 7.81, 9.316], [4.711, 6.505, 7.234], [1.659, 2.954, 13.069], [7.852, 10.403, 7.5], [8.9, 10.242, 12.046], [9.651, 4.77, 6.13], [9.295, 4.494, 7.702], [0.82, 6.606, 9.266], [6.132, 10.405, 5.542], [3.072, 6.178, 5.3], [9.204, 5.182, 12.179], [4.128, 8.732, 5.77], [7.008, 7.414, 7.32], [8.808, 6.131, 5.796], [6.715, 4.896, 8.084], [2.352, 7.602, 7.366], [8.682, 9.864, 14.621], [8.712, 0.802, 5.144], [2.354, 9.519, 11.639], [2.51, 1.845, 7.455], [8.819, 0.872, 9.732], [7.003, 6.376, 11.775], [0.591, 0.877, 10.987], [9.22, 1.222, 23.552], [3.768, 6.234, 19.456], [8.876, 9.947, 19.444], [2.723, 4.5, 19.247], [1.736, 8.444, 16.148], [9.19, 2.973, 21.598], [10.46, 2.629, 17.786], [2.203, 1.124, 16.53], [1.536, 8.208, 23.625], [4.763, 8.252, 19.835], [7.872, 1.198, 19.519], [2.618, 1.442, 19.527], [5.344, 4.71, 22.082], [9.224, 8.215, 23.561], [9.187, 9.962, 21.606], [4.849, 8.706, 16.249], [6.464, 2.964, 21.785], [3.974, 1.215, 23.564], [9.193, 6.473, 21.596], [5.218, 1.232, 19.96], [1.22, 6.467, 21.796], [3.925, 3.004, 19.524], [6.426, 1.014, 15.907], [9.938, 4.681, 19.89], [3.976, 8.206, 23.552], [7.934, 6.464, 23.178], [4.644, 0.118, 17.789], [10.6, 4.719, 22.083], [7.351, 9.918, 17.795], [10.067, 6.735, 17.701], [7.929, 2.968, 23.178], [3.941, 6.444, 21.604], [9.148, 6.537, 19.475], [3.855, -0.318, 19.529], [10.6, 8.214, 22.095], [3.935, 9.967, 21.607], [3.936, 2.955, 21.598], [3.974, 4.702, 23.558], [10.601, 1.216, 22.09], [1.533, 1.217, 23.62], [1.531, 4.716, 23.616], [7.932, 9.966, 23.186], [6.843, 9.516, 15.527], [7.483, 5.917, 18.584], [1.212, 2.966, 21.799], [2.685, 9.962, 23.195], [6.785, 8.212, 23.61], [1.214, 9.964, 21.812], [9.19, 2.835, 19.335], [3.159, 9.802, 16.308], [6.779, 4.715, 23.607], [2.305, 9.697, 18.37], [9.221, 4.723, 23.549], [6.233, 4.6, 17.74], [6.402, 1.258, 17.972], [4.859, 6.219, 17.702], [7.898, 8.221, 19.756], [2.684, 6.458, 23.189], [0.86, 8.221, 17.944], [2.231, 7.056, 18.708], [5.344, 1.216, 22.088], [10.429, 8.266, 19.919], [6.782, 1.221, 23.611], [10.371, 1.176, 19.972], [5.247, 4.64, 19.924], [5.352, 8.21, 22.085], [1.106, 1.044, 18.231], [6.459, 9.965, 21.801], [7.63, 3.112, 17.973], [2.684, 2.962, 23.187], [6.466, 6.46, 21.787], [4.961, 2.939, 17.774], [2.376, 7.58, 13.31], [3.937, 2.734, 14.943], [5.395, 6.809, 15.27], [7.239, 7.678, 16.242], [5.26, 9.63, 11.728], [0.263, 1.447, 14.788], [10.225, 10.034, 17.884], [1.527, 4.852, 16.946], [9.068, 6.063, 15.408], [7.57, 2.859, 14.478], [6.113, 8.59, 13.966], [3.884, 5.574, 14.141], [6.378, 7.942, 18.249], [8.976, 7.707, 12.996]]}, "run_times": ["melt and quench of 2 cells with the learned potential PET-MAD, 64 runs (158 atoms): 3,027 to 5,849 s each on 4 vCPUs (AMD EPYC).", "r²SCAN relaxation, 123 runs (158 atoms): 144 to 1,060 s each on 16 vCPUs (AMD EPYC, Intel Xeon).", "HSE06 single point, 4 runs (158 atoms): 428 to 952 s each on 16 vCPUs (AMD EPYC, Intel Xeon)."]}